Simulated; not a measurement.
{"formula": "CuSi2P3", "space_group": "Cc", "property": "surface energy and band edges", "of": {"face": "(0 1 0)", "termination": "CuSiP2, with Si2P2 at 1.85 Å beneath it as cut"}, "method": {"name": "r²SCAN on a slab, with HSE06 for the band edges that are marked so", "program": "dft", "known_error": "In our tests on ten faces, ionisation energies were on average 0.4 eV off in HSE06 and 0.8 in r²SCAN, and up to 1.1 and 1.7 too low (MgO), and seven faces' affinities 0.3 and 0.4 eV off on average, and up to 0.9 and 1.2; the surface energy is untested."}, "notes": ["The band edges are the crystal's own, and leave out the face's states in the gap.", "The cut breaks 5.2 Cu–P (2.27 Å) and 5.2 Si–P (2.29 Å) bonds per nm², for the two new faces together.", "The slab is bare and stoichiometric. A learned potential (PET-OMat) chose its cut and starting positions, from which r²SCAN relaxed it, with its middle held. A reconstruction may have been missed."], "caution": "Some of these results are doubtful; see the notes after them.", "values": {"surface_energy_J_per_m2": 0.94, "ionisation_energy_eV": 4.9, "electron_affinity_eV": 4.38, "ionisation_energy_hse06_eV": 5.2, "electron_affinity_hse06_eV": 4.22, "gap_at_face_eV": 0.09, "empty_surface_states_below_conduction_bottom_eV": 0.43, "tensile_surface_stress_averaged_over_directions_N_per_m": -0.4, "outer_atoms_move_out_from_slab_middle_A": {"P": 0.09, "Cu": -0.45, "Si": -0.57}}, "structure": {"cell": {"a": 6.383, "b": 11.104, "c": 6.389, "beta": 109.06}, "sites": [["Cu", "4a", 0, 0.0859, 0], ["Si", "4a", 0.0054, 0.249, 0.497], ["Si", "4a", 0.4834, 0.0824, 0.4958], ["P", "4a", 0.1176, 0.0832, 0.3729], ["P", "4a", 0.1245, 0.2526, 0.8769], ["P", "4a", 0.1267, 0.4183, 0.374]], "relaxed_in": "r²SCAN", "starting_structure": "a calculated one from the Alexandria database", "slab": {"atoms": 36, "thickness_A": 16.7, "surface_cell": {"a": 6.38, "b": 6.39, "gamma": 109.1}}}, "ground_state": {"method": "r²SCAN", "program": "dft", "energy_above_hull_meV_per_atom": 0, "magnetic_order": "none"}, "notes_on_the_results": {"notes": ["The surface stress isn't converged with thickness: a thinner slab gives -0.8 N/m.", "The remaining notes are on the crystal's structure and ground state.", "At its size, the gap in r²SCAN is typically 20 to 40% too narrow, by our tests, and can be under half the real one."]}, "run_times": {"this_property": ["The learned potential PET-OMat, first guess at the structure, which DFT may not use (12 atoms): 9 s on 4 vCPUs (AMD EPYC).", "The learned potential PET-OMat, screening and relaxations of candidate slabs, 4 runs (at most 128 atoms): from 84 s (1 face) to 5.6 min (15 faces) on 16 vCPUs, summing to 12 min.", "r²SCAN relaxation in a fixed cell, 11 runs (cell with vacuum): from 17 s (24 atoms, 16 k-points, 6 steps) to 2.5 min (60 atoms, 30 k-points, 6 steps) on 16 vCPUs (AMD EPYC), summing to 11 min.", "r²SCAN single point, 24 runs: from 14 s (24 atoms, 16 k-points, cell with vacuum) to 5.3 min (72 atoms, 42 k-points, cell with vacuum) on 16 vCPUs, summing to 30 min.", "r²SCAN single point, 5 runs: from 19 s (12 atoms, 175 k-points) to 34 s (12 atoms, 160 k-points) on 4 vCPUs, summing to 2.2 min.", "r²SCAN single point with band energies, 2 runs (cell with vacuum): 48 s (36 atoms, 25 k-points, bands at 20 k-points) and 3.0 min (72 atoms, 42 k-points, bands at 17 k-points) on 16 vCPUs (AMD EPYC).", "r²SCAN single point with band energies, 2 runs (12 atoms, bands at 1 k-point): 15 s (80 k-points) and 17 s (100 k-points) on 4 vCPUs (Intel Xeon).", "HSE06 single point with band energies (12 atoms, 80 k-points, bands at 4 k-points): 33 s on 16 vCPUs (AMD EPYC).", "HSE06 single point, 4 runs (cell with vacuum): from 2.4 min (24 atoms, 9 k-points) to 26 min (48 atoms, 9 k-points) on 16 vCPUs (AMD EPYC), summing to 48 min.", "Together these used 28 vCPU-hours.", "These runs were for 5 cuts of its faces together."]}}